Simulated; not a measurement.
{"formula": "Al2O3", "space_group": "R-3c", "property": "point defect", "of": {"defect": "Cl on O's site"}, "method": {"name": "r²SCAN supercell at one k-point, searched from several starting structures in PBEsol, corrected for its size, and set against HSE06's band edges, with the energies of the states that are stable or nearly so from a larger supercell of 190 atoms", "program": "VASP 6.6.1, with our DFT code for the band edges and the permittivity, and pydefect 0.10.1 for the correction", "known_error": "Twenty donors' levels were 0.15 eV from measured ones on average, but the seven deeper than 0.1 eV were 0.4 off and the worst 1.4; formation energies were 0.5 eV off for Schottky and Frenkel pairs, nearly all in halides, and a like calculation of neutral oxygen vacancies was 0.8 eV off; those tests had no larger supercell."}, "notes": ["Charges from +1 to −1 were calculated, in a supercell of 80 atoms whose images lie 9.5 Å apart. There, at one mean-value k-point, away from Γ, VASP relaxed eleven defect structures with PBEsol, and then, with r²SCAN, the best at each charge that the defect held. A relaxation stops, often at its first step in the second functional, once it is predicted to gain under 4 meV more in the first or 8 meV in the second, and that gain is counted. One that runs out of steps may have up to 50 meV left. The size correction (after Kumagai and Oba) uses a static permittivity of 9.3 to 11.3 by axis.", "The remaining notes are on the crystal's structure and ground state.", "The gap in r²SCAN is typically 20 to 30% too narrow, by our tests."], "caution": "Some of these results are doubtful; see the notes after them.", "values": {"host_band_gap_eV": 8.09, "stable_charges": [1, 0], "further_charges_may_be_stable": true, "transition_levels": [{"charges": "+1/0", "above_valence_band_eV": null, "below_conduction_band_eV": null}], "formation_energy_with_fermi_level_at_valence_band_top_eV": {"+1": -0.94, "0": null, "-1": 15.2}, "formation_energy_with_fermi_level_in_mid_gap_eV": 3.11, "growth_for_these_energies": {"favours_the_defect": "most", "chemical_potentials_from_elements_at_0_K_eV": {"Cl": -2.38, "O": -5.51}, "in_equilibrium_with": ["elemental Al", "solid AlOCl from the Materials Project"]}, "unpaired_electrons": {"+1": 0, "0": 1}}, "structure": {"cell": {"a": 4.759, "c": 12.995}, "sites": [["Al", "12c", 0, 0, 0.1481], ["O", "18e", 0.3064, 0, 0.25]], "relaxed_in": "r²SCAN", "starting_structure": "a measured one from the Crystallography Open Database"}, "ground_state": {"method": "r²SCAN", "program": "our DFT code", "energy_above_hull_meV_per_atom": 0, "magnetic_order": "none"}, "notes_on_the_results": {"notes": ["Aligned by the mean electrostatic potential, HSE06's valence-band top lies 0.89 eV below r²SCAN's, and its conduction-band bottom 0.05 eV above r²SCAN's, whose gap is 7.16 eV with the supercell's settings. Unless it is said below, a deep level stays put while those edges move, so its depth changes by that edge's shift.", "With r²SCAN, VASP also relaxed the states that are stable or nearly so in a larger supercell, of 190 atoms whose images lie 12.7 Å apart, and corrected them likewise. That changed their energies by −0.04 eV at +1 and −0.17 eV at 0 with the electron trapped. The results include those changes, while the structures, the relaxation that follows a capture and any other state's energy are the first cell's. Counting from the valence-band top, the first cell alone gave (+1/0) at 7.66 eV. Not all of that is settled. A still larger cell might move (+1/0) by up to as much again, either way.", "It isn't known whether the defect can turn negative.", "At a charge of +1, it has 4 Al at 2.12 to 2.25 Å, where O had 4 Al at 1.86 to 1.97 Å. At a charge of 0 the defect has the localised electron. 28% of its orbital is on one Al, with 42% in all on three O and 8% on another Al nearby. The first Al's 5 bonds to O, of 1.77 to 2.04 Å, change by between −0.09 and +1.03 Å, and its bond to Cl, of 2.25 Å, lengthens by 0.50 Å. The Al moves 1.04 Å relative to those neighbours. Of the atoms that hold it, one Al and one O close from 3.39 to 2.59 Å.", "At a charge of −1 it or the atoms near it can rearrange, but the best such structure that was found misses being stable by 0.51 eV where it comes nearest: it has 3 Al at 2.12 to 2.21 Å, where O had 4 Al at 1.86 to 1.97 Å, and one Al atom has moved 1.1 Å away from the defect's site.", "The following capture's numbers are only for information, and aren't settled, since the energy of one of its two charges isn't. At a charge of 0 the defect can capture a hole from the valence-band top, which frees 7.53 eV. The atoms then move, by 5.9 amu^½ Å in mass-weighted distance, and give 3.58 eV to phonons, so the emission peaks at 3.95 eV. Of that relaxation, 0.42 eV is the correction for the cell's size, mostly for the ions' polarisation beyond it. The motion and its forces are only those within the cell. By the forces that set off that motion, the phonons' mean energy is 58 meV, and so the Huang–Rhys factor is 62. That makes the band 1.07 eV wide at half its height in the cold, and 1.19 eV at 300 K. The two states' parabolas cross 1.1 eV up, which is the classical barrier to capture without light. Any error in HSE06's gap passes into these energies.", "At a charge of 0 the electron is loosely trapped. In our tests such ones came out up to 1.1 eV deeper than in HSE06, so that charge's energy and levels aren't settled.", "These numbers aren't settled, and are only for information. With the Fermi level at the valence-band top, the formation energy came out at 6.60 eV at a charge of 0. A localised carrier's energy is from an orbital of the distorted cell without it, and moves with its band edge from r²SCAN to HSE06. Counted from the valence-band top, the runs put the level (+1/0) at 7.54 eV.", "Cl₂ and O₂ are taken as no richer than at 1000 K and 1 bar, and all else is at 0 K. With the Fermi level less than 0.94 eV above the valence-band top its energy is below zero, so it would form until it had pushed the Fermi level back.", "Only the nearest neighbours are listed, so longer bonds may be left out. HSE06 often makes so wide a gap too narrow, by a few tenths of an eV or, in the widest, by over 2 eV, so levels may lie further from one edge or both than is given, and one just inside the true gap may be missed. The edges' error also passes into the formation energies of charged states, and of those with a shallow or localised carrier."]}, "run_times": {"this_property": ["Our DFT code, r²SCAN single point (10 atoms, 100 k-points): 6 s on 4 vCPUs (Intel Xeon).", "Our DFT code, HSE06 single point with band energies (10 atoms, 4×4×4 k-mesh, bands at 1 k-point): 9 s on 16 vCPUs (AMD EPYC).", "Our DFT code, r²SCAN single point with band energies (10 atoms, 6×6×6 k-mesh, bands at 4 k-points): 5 s on 4 vCPUs (Intel Xeon).", "Our DFT code, r²SCAN DFPT Γ-point phonons, permittivity and Born charges with their ground state (10 atoms, 100 k-points, 100-point k-mesh for the density and further k-points of its own for the field's response): 9 s on 16 vCPUs (AMD EPYC).", "pydefect, finite-size charge corrections, 16 runs: 2 to 3 s each on 4 vCPUs, summing to 37 s.", "Its runs, timed or not, include those on the perfect crystal, and any on an element, but not those behind its hull of competing phases."]}}